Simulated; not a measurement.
{"fragment": "CO", "formula": "CO", "covered_by": "Al*, 12 in the cell, or 12.8 a nm²", "face": "NiAl(110)", "about": "Part of a network of reactions for the thermal atomic layer deposition of NiAl on itself. The slab was cut from the crystal at rev-vdW-DF2's lattice (a = 2.881 Å), and is 6.2 Å thick, with its lowest 50% of atoms held and Al and Ni outermost. In rev-vdW-DF2 it had the lowest surface energy of 8 endings of 5 low-index faces that aren't polar, each in its smallest cell, at chemical potentials midway between those of the film's equilibria with its two neighbouring solids. In rev-vdW-DF2's tests of this slab with Cl, CO and an adatom, a finer k-mesh than the energies' moved an energy of adsorption by up to 0.02 eV (1.2%), a wider cell (where the site was the same) by 0.01 eV (1.1%), and more held layers by 0.04 eV (2.9%), where the percentages are of those energies' mean size.", "method": "Plane-wave PAW DFT in our DFT code. rev-vdW-DF2 made the structures and vibrations, from starts that learned potentials proposed, and r²SCAN+rVV10, optB88-vdW and RPBE are single points on those structures. optB88-vdW is close kin to rev-vdW-DF2, so their agreement shows little. RPBE has no dispersion, so it binds large fragments too weakly, to the slab and to each other. A star marks what is adsorbed. Energies are electronic, with no zero-point energy unless they say so. PET-MAD ran with D3 dispersion. The slab is Al32Ni32, with its lowest 32 atoms held, in a cell of 0.94 nm² by 25 Å, with a dipole correction. Its k-mesh is 2×2 shifted for structures and 3×3 for energies, which are extrapolated from a Gaussian smearing of 0.2 eV. Each energy had a search for lower electronic states. rev-vdW-DF2's also tested for a magnet, and the other methods have spin only where it found one. In a bond or a structure the slab's atoms are marked (s) and the layer's (l), and z is from the slab's highest atom under the layer alone. Atoms count as bonded within 1.22 times the sum of their covalent radii plus 0.1 Å, and hollows of different stacking aren't told apart. Wavenumbers are with the slab held still, so by the reduced mass the stretch of a bond to one of its atoms is too low, by up to about half where that atom is much the lighter. The layer is held still too, so the stretch of a heavy atom's bond to one of its light atoms can be several times too low. The layer serves as the surface. Its atoms stay near their places in the lowest arrangement found in which all touch the slab, and none of the slab's moves by over about 1.8 Å. Each energy is taken against that layer alone. Whatever the equation names is added to the whole layer. Whether such a layer would form, or last at a process's temperature, isn't tested here.", "the_layer_alone_in_rev-vdW-DF2": {"copies_by_their_bonds": {"Al to 2 Al and 2 Ni": 8, "Al to 2 Al": 4}, "contacts_of_bonding_length_between_copies": {"Al–Al": 24}}, "known_errors": ["Against 9 binding energies of H, O and small molecules on Ru, Rh and Ir, derived from measurements, the mean absolute error was 0.33 eV (29% of the mean size) in rev-vdW-DF2, 0.49 (43%) in r²SCAN+rVV10, 0.33 (29%) in optB88-vdW and 0.29 (25%) in RPBE. In rev-vdW-DF2, all of them were too strong. RPBE's error is mostly that of NH₃ and two alkanes, which it binds too weakly or not at all. In rev-vdW-DF2, 7 differences between them of over 0.2 eV (0.61 on average) were 25% off, and 100% had the right sign. So rev-vdW-DF2 missed our pass mark (0.2 eV and 25%, with differences under 50% off and 85% right in sign). Trends between faces are barely tested. No measured case had a halogen, a precursor or a large ligand, or was on Mo or a compound.", "That check is of clean faces. Among spectators only two values were checked, water's binding among O on Ru and CO's barrier to burning among O on Rh (with 0.44 of a layer, against the measured 0.5), and the mean absolute error was 0.18 eV (20% of the mean size) in rev-vdW-DF2, 0.33 (37%) in r²SCAN+rVV10, 0.18 (21%) in optB88-vdW and 0.27 (30%) in RPBE. These are too few for a pass.", "A lower arrangement may exist. A fragment that is no step's reactant has seldom had such a start.", "Of 161 random states and tops on covered faces, a search twice as long from another seed found one lower by over 0.1 eV for 29 (18%), by 1.12 eV at most, and only a higher one for 25. It found one for 1 of the 2 that had none.", "In 14 random cases with no spin in the narrower cells, VASP's r²SCAN+rVV10 gave the saddles' heights over their two ends within 0.008 eV of this program's on average (1.0% of their mean size), and 0.04 eV at worst."], "search": "The learned potential PET-MAD relaxed 40 starts, and then 16 changes to the lowest. Another learned potential relaxed the lowest again, with more starts. DFT relaxed 4 of the proposed structures.", "reaction": "CO(g) → CO*", "its_energy_eV": {"covered": {"rev-vdW-DF2": -0.77, "r²SCAN+rVV10": -0.75, "optB88-vdW": -0.81, "RPBE": -0.25, "range": "0.56 eV, 87% of their mean size (0.06 eV without RPBE)", "signs": "agree"}, "clean": {"rev-vdW-DF2": -1.29, "r²SCAN+rVV10": -1.47, "optB88-vdW": -1.23, "RPBE": -0.92}}, "rise_from_the_clean_face_eV": {"rev-vdW-DF2": 0.52, "r²SCAN+rVV10": 0.72, "optB88-vdW": 0.42, "RPBE": 0.67, "range": "0.30 eV, 52% of their mean size (0.30 eV without RPBE)", "signs": "agree"}, "in_rev-vdW-DF2": {"bonded": "C to 4 Al; O to 1 Al", "bonded_on_the_clean_face": "C to 1 Ni", "bonds_to_the_slab_Å": {"C1–Al(l)": [2.03, 2.06, 2.06, 2.11], "O2–Al(l)": [1.8]}, "own_bonds_Å": {"C1–O2": 1.4}, "bader_charge_e": -2.9, "bader_charges_e": {"C1": -1.69, "O2": -1.21}, "work_function_eV": {"the_layer_alone": 4.4, "with_it": 4.79}, "structure_Å": "C1 0.00 0.00 3.26; O2 0.53 -0.38 4.50; Al(l) -1.57 1.11 2.61; Al(l) -0.70 -1.41 1.94; Al(l) 1.71 -1.21 3.43; Al(l) 1.10 1.13 1.94"}, "notes_on_the_results": {"doubts": ["CO* moves an atom of the slab or the layer by 0.88 Å, so it doesn't simply lie on the face as that was cut."]}, "run_times": ["a search for a fragment's layers with the learned potential PET-MAD (84 atoms): 852 s on 16 vCPUs (AMD EPYC).", "anneals by molecular dynamics, and relaxations with a learned potential, and not DFT (76 atoms): 113 s on one shared H100.", "relaxations with a learned potential, and not DFT, 2 runs (76 to 78 atoms): 1 to 7 s each on one shared H100.", "rev-vdW-DF2 relaxation of a slab in our DFT code, 9 runs (76 to 78 atoms): 21 to 218 s each on 16 vCPUs (AMD EPYC, Intel Xeon).", "rev-vdW-DF2 single point on a slab in our DFT code, with a search for lower electronic states, 4 runs (76 to 78 atoms): 26 to 277 s each on 16 vCPUs (AMD EPYC).", "a search for a fragment's poses with the learned potential PET-MAD (78 atoms): 147 s on 16 vCPUs (Intel Xeon).", "r²SCAN+rVV10 single point on a slab in our DFT code, with a search for lower electronic states, 2 runs (76 to 78 atoms): 98 to 185 s each on 16 vCPUs (AMD EPYC).", "optB88-vdW single point on a slab in our DFT code, with a search for lower electronic states, 2 runs (76 to 78 atoms): 43 to 63 s each on 16 vCPUs (Intel Xeon).", "RPBE single point on a slab in our DFT code, with a search for lower electronic states, 2 runs (76 to 78 atoms): 23 to 92 s each on 16 vCPUs (AMD EPYC, Intel Xeon).", "rev-vdW-DF2 force constants of an adsorbate by finite differences in our DFT code (78 atoms): 109 s on 16 vCPUs (Intel Xeon)."]}